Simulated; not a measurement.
{"formula": "LiCoCl3", "space_group": "P2_1/m", "property": "magnetic ground state among collinear orders", "method": {"name": "r²SCAN+U+rVV10 (U = 2.3 eV on Co)", "program": "dft", "known_error": "On oxides and halides with a U in our tests, it told rightly whether a magnet has a net moment or is an antiferromagnet in 158 of 184, missed measured ordered moments by 0.3 μB on average, and gave an order to 10 of 11 that really have none. Its competing phases and elements may have used any of our builds. Put on one zero, their energies agreed within 0.13 meV per atom in nine of ten, but about one magnetic run in fifty ended in another state."}, "notes": ["The moments are spins alone, and a site's is that within a sphere whose radius is about 0.4 of its atom's shortest bond.", "A label such as Cl1 counts that element's sites, in the structure's order.", "In our tests on five chlorides and bromides, the gap in r²SCAN with a U was up to 1.5 eV too narrow."], "caution": "Some of these results are doubtful; see the notes after them.", "values": {"magnetic_order": "antiferromagnetic", "kind_of_order_is_decided_in_this_method": true, "net_moment_μB_per_formula_unit": 0.0, "site_moments_μB": {"Co": [2.58, -2.58], "Cl1": [0.04, -0.04], "Cl2": [0.05, -0.05]}, "list_of_orders": [{"order": "the ground state's order (spins opposed in all of the Co–Co pairs at 3.66 Å, half at 5.21 Å, half at 5.23 Å, half at 5.91 Å and all at 7.04 Å)", "energy_meV_per_magnetic_atom": -11.1}, {"order": "spins opposed in all of the Co–Co pairs at 3.66 Å, half at 5.21 Å, half at 5.23 Å, half at 5.91 Å and none at 7.04 Å", "energy_meV_per_magnetic_atom": -10.1}, {"order": "spins opposed in none of the Co–Co pairs at 3.66 Å, all at 5.21 Å, none at 5.23 Å, none at 5.91 Å and all at 7.04 Å", "energy_meV_per_magnetic_atom": -1.4}, {"order": "spins opposed in none of the Co–Co pairs at 3.66 Å, none at 5.21 Å, all at 5.23 Å, none at 5.91 Å and all at 7.04 Å", "energy_meV_per_magnetic_atom": -1.4}, {"order": "parallel spins", "energy_meV_per_magnetic_atom": 0}]}, "structure": {"cell": {"a": 7.041, "b": 3.653, "c": 8.849, "beta": 100.72}, "sites": [["Li", "2e", 0.1817, 0.25, 0.1314], ["Co", "2e", 0.2949, 0.25, 0.6951], ["Cl", "2e", 0.068, 0.25, 0.8486], ["Cl", "2e", 0.5908, 0.25, 0.8446], ["Cl", "2e", 0.7467, 0.25, 0.4639]], "relaxed_in": "r²SCAN+U+rVV10 (U = 2.3 eV on Co)", "starting_structure": "a calculated one from the Alexandria database"}, "ground_state": {"method": "r²SCAN+U+rVV10", "program": "dft", "energy_above_hull_meV_per_atom": 62}, "notes_on_the_results": {"notes": ["By their coarse meshes of k-points, the list's energies can be several meV off.", "The crystal's relaxation moved far from the starting structure.", "Spins are opposed in all of the Co–Co pairs at 3.65 Å and in half at 5.22 Å. The spins form alternating (110) layers, 3.2 Å apart.", "This is the lowest state found from 16 collinear starts. The list's distances and energies, per Co, are from rougher runs with fewer k-points, on the structure relaxed from parallel spins. With the two compared states relaxed and with the full k-points, this state lies 11.3 meV per Co below parallel spins. The list leaves out further states, from −1.0 up.", "The electrons with a U may settle in several states, and this is the lowest that a search found in this cell."]}}